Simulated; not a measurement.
{"series": "A molecule breaks one of a surface atom's bonds (the etchant: X₂; the proton's relay: none; the surface: Si(100)-(2×1), with one H on each dimer atom; the site: 1; the bond: to *SiH (a dimer bond); the atom's end groups: X; the atom's bonds to the solid: 3)", "what_changes": "the halogen X", "about": "These values are gathered from the members' own records, and the series may have further members that aren't given here. A pair of members is compared in the methods that have both. The methods disagree on it if two put it in opposite orders, each by more than any stated margin, and it's otherwise too close to tell if one is within that margin. Signs are counted likewise. A percentage is null where the mean size is within the margin. Agreement between methods doesn't show that they're right.", "quantities": [{"quantity": "the reaction energy, in eV", "methods_and_checks": [{"for": ["F"], "about": "Plane-wave PAW DFT on slabs in the DFT code, with no zero-point terms. A learned potential proposed the structures, r²SCAN+rVV10 converged them, and any other method is a single point on those. Where 17 saddles from the same search were set against experiments, mostly for small molecules on silicon and metals, r²SCAN+rVV10's energy from the gas was off by 0.38 eV on average (70% of their mean size), and too low in 16. Against seven measured activation energies of eliminations from silanes, halodisilanes and germanes in the gas, r²SCAN+rVV10 with zero-point terms was off by 0.18 eV on average (8%), and missed our mark on the changes between like reactions (0.28 eV off, or about 100% of their mean size). On those molecules ωB97M-V (7%) and CCSD(T) (5%) met our marks. The highest step of one atom's removal didn't predict the measured activation energies of eight whole etches of Si and SiO₂, and missed our mark. Three of those, all by halogens or their atoms, had a stage for which no path to a stable product was found, and the other five were off by 0.8 eV on average (about 80%). RPBE has no dispersion term, so can put a state that dispersion binds, as it does a large adsorbed molecule, far too high. The methods' agreement is therefore also counted without it."}, {"for": ["Cl"], "about": "Plane-wave PAW DFT on slabs in the DFT code, with no zero-point terms. A learned potential proposed the structures, r²SCAN+rVV10 converged them, and any other method is a single point on those. Where 17 saddles from the same search were set against experiments, mostly for small molecules on silicon and metals, r²SCAN+rVV10's energy from the gas was off by 0.38 eV on average (70% of their mean size), and too low in 16. Against seven measured activation energies of eliminations from silanes, halodisilanes and germanes in the gas, r²SCAN+rVV10 with zero-point terms was off by 0.18 eV on average (8%), and missed our mark on the changes between like reactions (0.28 eV off, or about 100% of their mean size). On those molecules ωB97M-V (7%) and CCSD(T) (5%) met our marks. The highest step of one atom's removal didn't predict the measured activation energies of eight whole etches of Si and SiO₂, and missed our mark. Three of those, all by halogens or their atoms, had a stage for which no path to a stable product was found, and the other five were off by 0.8 eV on average (about 80%). RPBE has no dispersion term, so can put a state that dispersion binds, as it does a large adsorbed molecule, far too high. The methods' agreement is therefore also counted without it. A value “on a cluster” is a hybrid's on the slab, corrected to the named method on a cluster that is cut from it, and so isn't independent of that hybrid's."}], "members": [{"member": "F", "note": "Its own record lists a doubt. A search for the etchant's first reaction there has a record of its own. It's to the lowest product found. The first search's product gives -8.21 eV in r²SCAN+rVV10.", "r²SCAN+rVV10": -8.27, "HSE06-D3(BJ)": -8.05, "rev-vdW-DF2": -7.84, "RPBE": -7.16, "ωB97M-V": -8.4}, {"member": "Cl", "note": "Its own record lists a doubt. A search for the etchant's first reaction there has a record of its own.", "r²SCAN+rVV10": -3.4, "CCSD(T) on a cluster": -3.46, "HSE06-D3(BJ)": -3.41, "rev-vdW-DF2": -3.13, "RPBE": -2.26, "ωB97M-V on a cluster": -3.55}], "agreement": {"margin": 0.03, "all methods but RPBE and CCSD(T) on a cluster and ωB97M-V on a cluster": {"on_each_member's_sign": {"agree": 2, "disagree": 0}, "on_each_pair's_order": {"agree": 1, "disagree": 0}}, "all methods": {"on_each_member's_sign": {"agree": 2, "disagree": 0}, "on_each_pair's_order": {"agree": 1, "disagree": 0}}, "HSE06-D3(BJ) against r²SCAN+rVV10": {"on_each_member's_sign": {"agree": 2, "disagree": 0}, "on_each_pair's_order": {"agree": 1, "disagree": 0}, "mean_difference": 0.105, "mean_absolute_difference_as_percent_of_the_mean_size": 2.0, "mean_absolute_difference_in_changes_between_members_as_percent_of_their_mean_size": 4.7}, "rev-vdW-DF2 against r²SCAN+rVV10": {"on_each_member's_sign": {"agree": 2, "disagree": 0}, "on_each_pair's_order": {"agree": 1, "disagree": 0}, "mean_difference": 0.35, "mean_absolute_difference_as_percent_of_the_mean_size": 6.0, "mean_absolute_difference_in_changes_between_members_as_percent_of_their_mean_size": 3.3}, "RPBE against r²SCAN+rVV10": {"on_each_member's_sign": {"agree": 2, "disagree": 0}, "on_each_pair's_order": {"agree": 1, "disagree": 0}, "mean_difference": 1.12, "mean_absolute_difference_as_percent_of_the_mean_size": 19.3, "mean_absolute_difference_in_changes_between_members_as_percent_of_their_mean_size": 0.6}}}]}